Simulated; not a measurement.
{"formula": "Hf2Rh3Pd3", "space_group": "Pmmm", "property": "magnetic ground state among collinear orders", "method": {"name": "r²SCAN", "program": "dft", "known_error": "On metals with no moment on V to Ni or in an f shell in our tests, it told rightly whether a magnet has a net moment or is an antiferromagnet in 4 of 7, gave moments to 7 of 18 that have no magnetic order, and made weak magnets' moments several times too large. Its competing phases and elements may have used any of our builds. Put on one zero, their energies agreed within 0.13 meV per atom in nine of ten, but about one magnetic run in fifty ended in another state."}, "notes": ["The moments are spins alone, and a site's is that within a sphere whose radius is about 0.4 of its atom's shortest bond.", "A label such as Rh1 counts that element's sites, in the structure's order.", "The values with spin–orbit coupling rest on a further run, with no atom moved and the spins started along c. All the others leave it out.", "The magnetic orders were compared without spin–orbit coupling, which is strong on Rh, and can change which is lowest."], "caution": "Some of these results are doubtful; see the notes after them.", "structure": {"cell": {"a": 3.948, "b": 4.009, "c": 7.779}, "sites": [["Hf", "2q", 0, 0, 0.2457], ["Rh", "1b", 0.5, 0, 0], ["Rh", "1d", 0.5, 0, 0.5], ["Rh", "1e", 0, 0.5, 0], ["Pd", "1g", 0, 0.5, 0.5], ["Pd", "2t", 0.5, 0.5, 0.2494]], "relaxed_in": "r²SCAN", "starting_structure": "a calculated one from the Alexandria database"}, "values": {"magnetic_order": "ferromagnetic", "kind_of_order_is_decided_in_this_method": false, "net_moment_μB_per_formula_unit": 1.04, "magnetisation_T": 0.098, "site_moments_μB": {"Hf": -0.03, "Rh1": 0.25, "Rh2": 0.24, "Rh3": 0.34, "Pd1": 0.11, "Pd2": 0.14}, "spin_polarisation_at_fermi_level_percent": -1, "with_spin_orbit": {"sizes_of_spin_moments_μB": {"Rh": 0.31, "Pd": 0.14}, "net_spin_moment_μB_per_formula_unit": 1.15}, "without_it_on_the_same_k_points": {"sizes_of_spin_moments_μB": {"Rh": 0.32, "Pd": 0.14}, "net_spin_moment_μB_per_formula_unit": 1.19}, "list_of_orders": [{"order": "parallel spins", "energy_meV_per_magnetic_atom": 0}, {"order": "another order (0.2 μB on only 2/3 of the Rh)", "energy_meV_per_magnetic_atom": 5.8}, {"order": "no moments", "energy_meV_per_magnetic_atom": 6.7}]}, "ground_state": {"method": "r²SCAN", "program": "dft", "energy_above_hull_meV_per_atom": 41}, "notes_on_the_results": {"notes": ["By their coarse meshes of k-points, the list's energies can be several meV off.", "The polarisation is averaged over about 0.1 eV, and is negative since it favours the minority spin.", "The magnetic order is undecided, since the lowest states are too close to rank with confidence. One of them has opposed spins and no net moment, and the values are for another. DFT often gives a metal weak moments that the real one lacks, so this one's may not be real.", "This is the lowest state found from 16 collinear starts. The list's distances and energies, per Rh, are from rougher runs with fewer k-points, on the structure relaxed from parallel spins. With the two compared states relaxed and with the full k-points, the best other state lies 2.6 meV per Rh higher."]}}